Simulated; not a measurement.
{"formula": "Ca3SbAs", "space_group": "Cmce", "property": "spin–orbit splittings at the band edges", "method": {"name": "r²SCAN with spin–orbit coupling", "program": "dft", "known_error": "In our tests on 11 semiconductors with no atom heavier than tellurium, r²SCAN's split-off energies were typically 5% under the measured ones (in Carrier and Wei, arXiv:cond-mat/0403409), while its gaps are usually too narrow, and its spin splittings have had only one test against measurement (Sakano et al., arXiv:1205.3005)."}, "notes": ["The bands, and so the gap, were made self-consistent with spin–orbit coupling, with no atom moved.", "The crystal has an inversion, which with time reversal keeps every level twofold, so no band's spins are split.", "The remaining notes are on the crystal's structure and ground state.", "The ground state's two gaps alone don't show whether spin–orbit coupling has inverted the bands."], "caution": "Some of these results are doubtful; see the notes after them.", "structure": {"cell": {"a": 13.381, "b": 10.853, "c": 8.15}, "sites": [["Ca", "8f", 0, 0.0722, 0.1833], ["Ca", "16g", 0.1495, 0.1713, 0.5919], ["Sb", "8e", 0.25, 0.0847, 0.25], ["As", "8f", 0, 0.1966, 0.8675]], "relaxed_in": "r²SCAN+rVV10", "starting_structure": "a calculated one from the Alexandria database"}, "values": {"r²SCAN_gap_without_the_coupling_eV": 0.15, "r²SCAN_gap_with_the_coupling_eV": 0.1, "valence_top_at": "Γ", "conduction_bottom_at": "Γ", "valence_spin_splitting_meV": 0, "valence_spin_splitting_coefficient_α_eV_Å": 0, "conduction_spin_splitting_meV": 0, "conduction_spin_splitting_coefficient_α_eV_Å": 0}, "ground_state": {"method": "r²SCAN+rVV10", "program": "dft", "energy_above_hull_meV_per_atom": 94, "magnetic_order": "none"}, "notes_on_the_results": {"notes": ["In so narrow a gap the coupling may have inverted the bands, which this calculation doesn't check.", "Without the coupling, neither edge is a threefold level that lies clear of the other bands, so no split-off energy is given.", "The remaining notes are on the crystal's structure and ground state.", "Another structure of this formula, one from Alexandria in space group Pmmn, lies 88 meV per atom below the crystal.", "In r²SCAN+rVV10, a gap as narrow as this crystal's is often half the real one, or less."]}, "run_times": {"this_property": ["r²SCAN single point, 2 runs (20 atoms): 26 s (3×3×3 k-mesh) and 48 s (72 k-points) on 4 vCPUs (Intel Xeon).", "r²SCAN single point with band energies, 3 runs (20 atoms, 36 k-points): from 12 s (bands at 11 k-points) to 19 s (bands at 67 k-points) on 16 vCPUs, summing to 45 s.", "r²SCAN+SOC single point with band energies (20 atoms, 32 k-points, with a search for the band edges over many further k-points): 42 s on 16 vCPUs (Intel Xeon).", "Together these used 28 vCPU-minutes."]}}